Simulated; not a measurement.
{"formula": "Ag2RhF6", "space_group": "P4_2/mnm", "property": "lattice thermal conductivity", "of": {"temperature_K": 300}, "method": {"name": "harmonic phonons by finite displacements in r²SCAN", "program": "Our DFT code for the forces and phonopy 4.13 for the interpolation, with our own scripts for the force constants and sums", "known_error": "In our tests of r²SCAN, 11 of 136 crystals with a measured structure had an imaginary mode, and in 7 crystals whose lowest mode was at 20i to 73i cm⁻¹, VASP's lay within 9 cm⁻¹ of it."}, "notes": ["The electrons are smeared by 0.15 eV, which weakens any anomaly that comes from the Fermi surface.", "The k-points can move a metal's low modes far: in our tests a denser mesh raised one by half in one metal, and made a large imaginary one real in another.", "The spectrum is that of this magnetic state, and weak moments that the real metal lacks could hide an instability.", "The remaining notes are on the crystal's structure and ground state.", "Without a U, r²SCAN can turn an insulating oxide or halide with moments into a metal.", "r²SCAN can give a metal moments that are too large, or that the real one lacks, and can choose the wrong order."], "caution": "Some of these results are doubtful; see the notes after them.", "values": {"conductivity_W_per_m_K": null}, "structure": {"cell": {"a": 5.062, "c": 10.425}, "sites": [["Ag", "4e", 0, 0, 0.3369], ["Rh", "2a", 0, 0, 0], ["F", "4f", 0.2708, 0.2708, 0], ["F", "8j", 0.3196, 0.3196, 0.3592]], "relaxed_in": "r²SCAN", "starting_structure": "a calculated one from the Open Quantum Materials Database"}, "ground_state": {"method": "r²SCAN", "program": "our DFT code", "energy_above_hull_meV_per_atom": 0, "magnetic_order": "ferromagnetic"}, "notes_on_the_results": {"notes": ["No conductivity was calculated, since the Boltzmann equation needs every phonon to be real.", "There are imaginary modes at 3 of the 6 wavevectors that were calculated. The lowest calculated mode is 45i cm⁻¹ at Γ. It has 100% of its kinetic energy on F, and moves the atoms mostly perpendicular to c. F moves furthest. So in r²SCAN the crystal would distort at 0 K, but that functional can invent such a mode in a magnetic metal. In our test it gave a stable ferromagnet (hcp Co) a mode of about 250i cm⁻¹ in two codes, where PBEsol has a real one at 266 cm⁻¹.", "The remaining notes are on the crystal's structure and ground state.", "The ground state leaves out spin–orbit coupling, which is strong on Rh, and can change or remove the moments, and with them the order and any gap."]}, "run_times": {"this_property": ["Our DFT code, r²SCAN single point (18 atoms, 144 k-points, spin-polarised): 51 s on 4 vCPUs (AMD EPYC).", "Our DFT code, r²SCAN single point, 83 runs (spin-polarised): from 30 s (18 atoms, 512 k-points) to 10 min (36 atoms, 256 k-points) on 16 vCPUs, summing to 4.1 h.", "phonopy, phonon spectrum and thermal properties from given force constants (18 atoms): 2 s on 4 vCPUs (AMD EPYC).", "phonopy, phonon density of states from given force constants (18 atoms): 2 s on 4 vCPUs (AMD EPYC).", "Together these used 66 vCPU-hours."]}}